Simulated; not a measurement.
{"formula": "MgTiO3", "space_group": "I4/mcm", "property": "elastic stiffness", "method": {"name": "r²SCAN, from the stresses under small strains with the atoms relaxed, at 0 K", "program": "dft", "known_error": "In our tests of r²SCAN on semiconductors and insulators without moments, the bulk modulus was typically 6% from the measured one (167 crystals), and the shear modulus 4%, mostly too high (57)."}, "notes": ["The remaining notes are on the crystal's structure and ground state.", "The gap in r²SCAN is typically 20 to 30% too narrow, by our tests."], "caution": "Some of these results are doubtful; see the notes after them.", "values": {"bulk_modulus_GPa": null, "shear_modulus_GPa": null, "young_modulus_GPa": null, "poisson_ratio": null, "elastically_stable": null, "elastic_constants_GPa": null, "density_g_per_cm3": 3.84}, "measured": ["Measured on MgTiO3 (R-3): density 3.85 g/cm³.", "Measured on MgTiO3 (geikielite, rhombohedral, R-3): density 3.896 g/cm³ (X-ray)."], "structure": {"cell": {"a": 5.263, "c": 7.495}, "sites": [["Mg", "4b", 0, 0.5, 0.25], ["Ti", "4c", 0, 0, 0], ["O", "4a", 0, 0, 0.25], ["O", "8h", 0.1677, 0.6677, 0]], "relaxed_in": "r²SCAN", "starting_structure": "a guess, made by putting other elements into another crystal's structure, and relaxing or resizing it with learned potentials"}, "ground_state": {"method": "r²SCAN", "program": "dft", "energy_above_hull_meV_per_atom": 271, "magnetic_order": "none"}, "notes_on_the_results": {"notes": ["A strain of about 1% moves atoms by up to 0.62 Å, and that cell ends about 140 meV per atom below the relaxed crystal. So the crystal is unstable, or only a small barrier keeps it from a lower structure, and there are no reliable elastic constants. Atoms of the site O1, counting that element's sites in the structure's order, move furthest, one of them roughly along b, under the strain ε₂ = −1%, ε₅ = +1.5% (x along a and y in the plane of a and b).", "A linear fit to the stresses all the same gives, in GPa, C₁₁ = 363, C₁₂ = 152, C₁₃ = 127, C₃₃ = 482, C₄₄ = −230, C₆₆ = 136 (atoms relaxed under strains of about 1%, x along a and y in the plane of a and b). By those the crystal would be mechanically unstable, but such a fit can't show that it is. These numbers may be far off, and don't count as results.", "That fit includes the lower structure's stress, so its numbers aren't this crystal's.", "The remaining notes are on the crystal's structure and ground state.", "The crystal lies 271 meV per atom above another structure of this formula, a measured one (COD 9003758) in space group R-3."]}, "run_times": {"this_property": ["r²SCAN relaxation in a fixed cell for the elastic constants, 3 runs (10 atoms, 200 k-points): from 13 s to 18 s (both of those: 7 steps) on 16 vCPUs (AMD EPYC), summing to 46 s.", "r²SCAN relaxation in a fixed cell for the elastic constants (10 atoms, 200 k-points, 4 steps): 19 s on 4 vCPUs (AMD EPYC).", "Together these used 14 vCPU-minutes."]}}